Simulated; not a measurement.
{"formula": "BiFeO", "space_group": "P2/c", "property": "relaxed structure and formation energy", "method": {"name": "r²SCAN+rVV10", "program": "dft", "known_error": "On layered crystals in our tests, it missed measured formation enthalpies by 0.08 eV per atom and volumes by 1.9% on average. Its competing phases and elements may have used any of our builds. Put on one zero, their energies agreed within 0.13 meV per atom in nine of ten, but about one magnetic run in fifty ended in another state."}, "notes": ["The hull is built from a list of measured and predicted phases of these elements, in the same method. Most of those were relaxed by a learned potential and then loosely by DFT, which in a few left the potential's cell as it was.", "In our tests the cohesive energies of 22 transition metals missed by 0.4 eV per atom on average, and a compound carries its elements' errors in proportion.", "Without spin–orbit coupling, which lowers free atoms of Tl, Pb, Bi and Po, the cohesive energy is too high.", "The states at the Fermi level are averaged over about 0.1 eV.", "Our list of phases has no other structure of this formula, so none was compared.", "Without a U, r²SCAN+rVV10 can turn an insulating oxide or halide with moments into a metal.", "r²SCAN+rVV10 can give a metal moments that are too large, or that the real one lacks, and can choose the wrong order.", "r²SCAN puts the magnetic metals Cr, Fe and Co too low in energy beside many of their compounds, so this crystal's energy above the hull may be too high."], "caution": "Some of these results are doubtful; see the notes after them.", "values": {"formation_energy_eV_per_atom": -0.754, "energy_above_hull_meV_per_atom": 225, "cohesive_energy_eV_per_atom": 4.19, "band_gap_eV": 0.0, "states_at_fermi_level_per_eV_per_atom": 0.27, "unenhanced_sommerfeld_coefficient_mJ_per_K2_per_mol_of_atoms": 0.64, "density_g_per_cm3": 8.61, "volume_Å3_per_atom": 18.06, "magnetic_order": "antiferromagnetic", "kind_of_order_is_decided_in_this_method": false, "net_moment_μB_per_formula_unit": 0.0, "formation_energy_with_spin_orbit_eV_per_atom": -0.752, "band_gap_with_spin_orbit_eV": 0.0, "states_at_fermi_level_with_spin_orbit_per_eV_per_atom": 0.29, "dimensions_of_bonding": 3, "is_polar": false, "nearest_neighbours_Å": {"Fe–O": 1.9, "Bi–Fe": 2.92}, "neighbours": {"Bi": "2 Fe at 2.92 and 3.40 Å and 5 Bi (2 at 3.13, 2 at 3.23 and 1 at 3.27 Å)", "Fe": "4 O at 1.90 to 2.20 Å, 2 Bi at 2.92 and 3.40 Å and 5 Fe at 3.07 to 3.23 Å", "O": "4 Fe at 1.90 to 2.20 Å"}, "lowest_mixture_of_other_formulas": [{"formula": "Fe3O4", "space_group": "Fd-3m", "share_of_atoms": 0.583, "formation_energy_eV_per_atom": -1.677, "structure_is_from": "the Materials Project"}, {"formula": "Bi", "share_of_atoms": 0.333}, {"formula": "Fe", "share_of_atoms": 0.083}], "energy_above_that_mixture_meV_per_atom": 225}, "structure": {"cell": {"a": 11.121, "b": 3.226, "c": 6.117, "beta": 99.03}, "sites": [["Bi", "4g", 0.1458, 0.1041, 0.0432], ["Fe", "4g", 0.3892, 0.251, 0.5654], ["O", "4g", 0.4108, 0.2515, 0.8803]], "relaxed_in": "r²SCAN+rVV10", "before_relaxation": {"source": "a calculated one from the Alexandria database", "space_group": "R-3m", "cell": {"a": 3.471, "c": 34.264}, "sites": [["Bi", "6c", 0, 0, 0.1271], ["Fe", "6c", 0, 0, 0.3047], ["O", "6c", 0, 0, 0.3675]]}}, "notes_on_the_results": {"notes": ["A learned potential took the first steps in at least one of the crystal's relaxations, and DFT finished the one that gave this structure. No distortion of lower symmetry was looked for, except any that an order of spins or orbitals brings, so the crystal may be unstable against one.", "The values with spin–orbit coupling rest on a further run, with no atom moved and the spins started along c. All the others leave it out. The coupling's change in the states at the Fermi level is only rough, above all near a band's edge, since its tetrahedra aren't corrected for the bands' curvature.", "The crystal's relaxation began in space group R-3m with 6 atoms in the primitive cell, and didn't keep that symmetry.", "The formation energy is relative to rhombohedral Bi, ferromagnetic bcc Fe and O₂ molecules.", "The magnetic order is undecided, since the orders that were compared may have ended in different structures or states.", "Against the structure on which the magnetic orders were first compared, the lowest one's relaxation strains the crystal by up to 5.2% and shifts atoms by up to 0.71 Å."]}, "run_times": {"relaxation_and_ground_state": ["The learned potential PET-OMat, first guess at the structure, which DFT may not use (6 atoms): 8 s on 4 vCPUs (Intel Xeon).", "r²SCAN+rVV10 single point, 26 runs: from 5 s (6 atoms, 432 k-points, light settings) to 20 min (24 atoms, 96 k-points, spin-polarised, light settings) on 4 vCPUs, summing to 51 min.", "r²SCAN+rVV10 single point, 23 runs (spin-polarised): from 5 s (12 atoms, 289 k-points, light settings) to 4.6 min (24 atoms, 256 k-points) on 16 vCPUs, summing to 16 min.", "r²SCAN+rVV10 relaxation, 16 runs (spin-polarised): from 12 s (6 atoms, 432 k-points, 10 steps) to 7.2 min (24 atoms, 256 k-points, 7 steps) on 16 vCPUs, summing to 20 min.", "r²SCAN+rVV10 relaxation (6 atoms, 128 k-points, spin-polarised, 11 steps): 20 s on 4 vCPUs (AMD EPYC).", "r²SCAN+rVV10 single point, 2 runs (6 atoms, 432 k-points, spin-polarised, light settings): 17 to 51 s each on 4 vCPUs (AMD EPYC).", "r²SCAN+rVV10 single point (12 atoms, 289 k-points, spin-polarised, light settings): 11 s on 16 vCPUs (AMD EPYC).", "r²SCAN+rVV10 single point with band energies (12 atoms, 384 k-points, bands at 530 k-points, spin-polarised): 6.3 min on 16 vCPUs (Intel Xeon).", "r²SCAN+rVV10 single point with density of states (12 atoms, 108 k-points, 864-point k-mesh for the density of states, spin-polarised): 31 s on 16 vCPUs (Intel Xeon).", "r²SCAN+rVV10+SOC single point with density of states (12 atoms, 108 k-points, 864-point k-mesh for the density of states): 7.1 min on 16 vCPUs (Intel Xeon).", "Together these used 17 vCPU-hours."]}}